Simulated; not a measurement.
{"formula": "BaCr(AsO4)2", "space_group": "C2/m", "property": "lattice thermal conductivity", "of": {"temperature_K": 600}, "method": {"name": "the phonons' Boltzmann equation with three-phonon, four-phonon and isotope scattering but none by spins, and wave-like tunnelling between branches, on forces from r²SCAN+U", "program": "The DFT code, phono3py 4.13 and FourPhonon 1.3, with our own scripts for the force constants", "known_error": "In our test of r²SCAN near 300 K on 7 crystals with such strongly damped phonons, it was typically a factor of 1.4 from the measured value, and mostly too low. None of those was a metal or a magnet, or held hydrogen."}, "notes": ["The crystal is taken as perfectly ordered, and any mixing of its elements on one kind of site, as in a solid solution, would usually lower the conductivity, and greatly if their masses differ widely.", "The conductivity is a mean over directions, for the perfect lattice as it is at 0 K, whether or not that survives to this temperature.", "The force constants were fitted to the forces in 58 randomly displaced supercells, with Born charges found by perturbation theory with PBEsol+U, on the crystal as relaxed in that, with a U of 2.8 eV on Cr.", "The strongest bonds set the cubic forces' share, which says little of a loosely held atom.", "The carriers' medians are weighted by the heat that each mode carries, and that of the free path needn't be the product of the other two. These medians follow whichever modes still carry the heat, so more scattering can raise them.", "The carriers' speed along a direction is only its part that way, and the figures that name no direction are of the mean.", "Branches are counted from the lowest at each wavevector.", "The phonons' mesh has 630 wavevectors, and a listed mode's share of the heat is that of all its equivalent wavevectors together. The modes nearest Γ also stand for the longer waves that the mesh misses, so their shares, and those of the lowest frequencies, depend on the mesh. The four-phonon rates are sampled at random, so the lifetime and share of a mode that is scattered mostly that way can be far off.", "Tunnelling between branches is in the conductivity, and is left out of the shares of the heat and of the medians.", "An element's sites are numbered in the order in which the structure lists them.", "The heat capacity and the diffusivity too are the vibrations' alone.", "Wavevectors q are in the reciprocal axes of the conventional cell.", "The remaining notes are on the crystal's structure and ground state.", "r²SCAN+U can choose the wrong magnetic order, or give one to a crystal that really has none."], "caution": "Some of these results are doubtful; see the notes after them.", "structure": {"cell": {"a": 8.072, "b": 5.394, "c": 7.823, "beta": 95.4}, "sites": [["Ba", "2a", 0, 0, 0], ["Cr", "2c", 0, 0, 0.5], ["As", "4i", 0.3756, 0, 0.6987], ["O", "4i", 0.229, 0, 0.5268], ["O", "4i", 0.3147, 0, 0.8955], ["O", "8j", 0.0041, 0.2442, 0.3183]], "relaxed_in": "r²SCAN+U (U = 1 eV on Cr)", "starting_structure": "a calculated one, made by putting other elements into a structure from the Materials Project or the Crystallography Open Database and relaxing it with the learned potential PET-OMat"}, "values": {"conductivity_W_per_m_K": 1.5, "conductivity_by_axis_W_per_m_K": {"a": 1.5, "b": 2.1, "c": 1.0}, "principal_conductivities_W_per_m_K": [0.99, 1.5, 2.1], "isotopically_pure_conductivity_W_per_m_K": 1.5, "conductivity_in_100_nm_grains_W_per_m_K": 1.4, "conductivity_by_axis_within_one_100_nm_grain_W_per_m_K": {"a": 1.4, "b": 2.0, "c": 0.92}, "frequency_below_which_heat_is_carried_in_100_nm_grains_cm-1": {"50%": 131, "90%": 473}, "percent_of_heat_by_the_lowest_three_branches_in_100_nm_grains": 38, "lattice_thermal_diffusivity_mm2_per_s": 0.57, "isochoric_heat_capacity_MJ_per_m3_K": 2.66, "heat_carriers": {"median_free_path_nm": 1.4, "median_speed_km_per_s": 2.5, "median_lifetime_ps": 0.56, "percent_of_heat_capacity_that_carries_half_the_heat": 4.2}, "heat_carriers_along_the_best_direction": {"median_speed_km_per_s": 2.2, "median_lifetime_ps": 0.46, "percent_of_heat_capacity_that_carries_half_the_heat": 3.6}, "heat_carriers_along_the_worst_direction": {"median_speed_km_per_s": 1.8, "median_lifetime_ps": 2.2, "percent_of_heat_capacity_that_carries_half_the_heat": 0.32}, "frequency_below_which_heat_is_carried_cm-1": {"50%": 105, "90%": 447}, "percent_of_heat_by_frequency_cm-1": {"0 to 100": 49, "100 to 200": 16, "200 to 300": 14, "300 to 400": 9, "400 to 500": 5, "500 to 600": 3, "over 600": 4}, "percent_of_heat_by_branch": {"1": 8, "2": 17, "3": 19, "4": 4, "5": 4, "6": 2, "7 to 36": 47}, "modes_that_carry_the_most_heat": [{"branch": 3, "at": "q = (0, 1/9, 0)", "equivalent_wavevectors": 2, "frequency_cm-1": 43, "speed_km_per_s": 5.4, "lifetime_ps": 10, "percent_of_heat": 3.9}, {"branch": 3, "at": "q = (1/5, 0, 0)", "equivalent_wavevectors": 2, "frequency_cm-1": 38, "speed_km_per_s": 4.8, "lifetime_ps": 9.0, "percent_of_heat": 3.5}, {"branch": 3, "at": "q = (0, 0, 1/7)", "equivalent_wavevectors": 2, "frequency_cm-1": 31, "speed_km_per_s": 5.1, "lifetime_ps": 11, "percent_of_heat": 3.1}, {"branch": 2, "at": "q = (1/5, 0, 0)", "equivalent_wavevectors": 2, "frequency_cm-1": 24, "speed_km_per_s": 2.6, "lifetime_ps": 18, "percent_of_heat": 2.1}, {"branch": 3, "at": "q = (1/5, 1/9, 0)", "equivalent_wavevectors": 4, "frequency_cm-1": 54, "speed_km_per_s": 4.2, "lifetime_ps": 4.2, "percent_of_heat": 1.9}, {"branch": 2, "at": "q = (0, 1/9, 0)", "equivalent_wavevectors": 2, "frequency_cm-1": 23, "speed_km_per_s": 3.2, "lifetime_ps": 12, "percent_of_heat": 1.6}, {"branch": 2, "at": "q = (0, 1/9, 1/7)", "equivalent_wavevectors": 4, "frequency_cm-1": 30, "speed_km_per_s": 3.0, "lifetime_ps": 7.4, "percent_of_heat": 1.5}, {"branch": 3, "at": "q = (1/5, 0, −1/7)", "equivalent_wavevectors": 2, "frequency_cm-1": 54, "speed_km_per_s": 5.2, "lifetime_ps": 4.0, "percent_of_heat": 1.5}], "heat_capacity_weighted_anharmonic_linewidth_percent_of_frequency": 7.4, "that_linewidth_without_four_phonon_scattering_percent": 4.4, "cubic_forces_at_classical_thermal_displacements_percent_of_harmonic": 22, "four_phonon_percent_of_heat_carrying_phonons_scattering": 27, "tunnelling_percent_of_conductivity": 33}, "ground_state": {"method": "r²SCAN+U", "program": "dft", "energy_above_hull_meV_per_atom": 28, "magnetic_order": "antiferromagnetic"}, "notes_on_the_results": {"notes": ["The direction of the lowest principal value lies 8° from the normal to a and b.", "The forces are those of the antiferromagnetic state that was calculated, at 0 K. Its spins or orbitals then have less symmetry than the crystal, so the fit averages the force constants over their domains, and misses the harmonic forces by 1.4%. Heat that the spins carry is left out, and so is their scattering of phonons. That scattering would lower the lattice's part, above all where the spins are disordered. In our test at 300 K, MnF₂, MnO and MnTe, and NiO and Fe₂O₃ with a U, came out at 0.7 to 1.4 times their measured conductivities, but Cr₂O₃ at 3.4 times.", "The conductivity would be 35% higher without four-phonon scattering, and unchanged in the relaxation-time approximation.", "Our own correction for the longest sound waves, which phono3py's mesh samples poorly, gives 7% of the conductivity.", "The grains' walls are taken to scatter every phonon. The conductivity in grains includes 0.50 W/(m K) of tunnelling, which was calculated again with the walls' scattering added to the modes' widths. The values by axis within one grain include tunnelling.", "Tunnelling isn't calculated again for the mean values without four-phonon scattering and with one isotope of each element, but is held at 0.50 W/(m K).", "By the fitted force constants, the lowest optical mode at Γ is 67 cm⁻¹, moving the atoms mostly along b, with 64% of its kinetic energy on Ba, 22% on O (15% on O2) and 10% on As; and the lowest mode of the waves that double the cell, at q = (1, 0, 1/2), is 21 cm⁻¹, moving the atoms mostly along b, with 67% of its kinetic energy on Ba and 31% on O (23% on O3). Under 40 cm⁻¹ the fit can be off by tens of cm⁻¹, and can hide a weak instability. A mode can be low because its atoms are heavy, so these shares needn't show which atom is held most loosely.", "At 600 K its phonons are strongly damped. Heat then also shifts their frequencies, which is left out, and can change the value by a third or more.", "In its harmonic spectrum, by frozen waves, a mode at Γ or on the zone's boundary is too soft, beside the calculation's noise, to be sure of its frequency or that it's real.", "The remaining notes are on the crystal's structure and ground state.", "In our tests on oxides of tetravalent or pentavalent Cr, so narrow a gap in r²SCAN with a U was typically a quarter of HSE06's. So it may be several times too narrow, though the only one that we could set against measurement was too wide."]}, "run_times": {"this_property": ["Drawing of randomly displaced supercells: 2 s on 4 vCPUs (AMD EPYC).", "r²SCAN+U single point, 62 runs (spin-polarised): from 38 s (72 atoms, 2×2×2 k-mesh) to 3.2 min (120 atoms, 9 k-points) on 16 vCPUs (AMD EPYC), summing to 78 min.", "PBEsol+U single point, 4 runs (24 atoms, spin-polarised): from 10 s (45 k-points) to 24 s (128 k-points) on 16 vCPUs (AMD EPYC), summing to 67 s.", "PBEsol+U single point, 2 runs (24 atoms, 16 k-points, spin-polarised, light settings): 12 to 14 s each on 4 vCPUs (AMD EPYC).", "PBEsol+U search for the lowest filling of the orbitals, 2 runs (24 atoms, 12 k-points, spin-polarised, light settings): 11 to 75 s each on 4 vCPUs (AMD EPYC).", "PBEsol+U relaxation (24 atoms, 54 k-points, spin-polarised, 7 steps): 22 s on 16 vCPUs (AMD EPYC).", "PBEsol+U single point with band energies, 3 runs (24 atoms, 112 k-points, spin-polarised): from 24 s (bands at 15 k-points) to 41 s (bands at 214 k-points) on 16 vCPUs, summing to 92 s.", "PBEsol+U DFPT permittivity and Born charges with their ground state (24 atoms, 112 k-points, further k-points of its own for the field's response, spin-polarised): 2.8 min on 16 vCPUs (AMD EPYC).", "phono3py and FourPhonon, phonon Boltzmann transport with three-phonon scattering and randomly sampled four-phonon processes, after a fit of force constants to given forces (12 atoms, 630 three-phonon q-points): 6.1 min on 16 vCPUs (AMD EPYC).", "Together these used 24 vCPU-hours."]}}